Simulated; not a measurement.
{"formula": "HfZr2C3", "space_group": "P-3m1", "property": "Raman spectrum", "method": {"name": "harmonic modes at Γ, from force constants by perturbation theory in r²SCAN", "program": "The DFT code, with our own scripts for the modes and their symmetries", "known_error": "In our tests on 8 metals, half of 23 measured Raman lines were met within 2.1%, but three were 13 to 15% off."}, "notes": ["Only a few kinds of bond are examined in naming a mode's motion, so it may also stretch others.", "The lines' areas aren't calculated.", "The k-points can move a metal's low modes far: in our tests a denser mesh raised one by half in one metal, and made a large imaginary one real in another.", "The values leave out spin–orbit coupling."], "caution": "Some of these results are doubtful; see the notes after them.", "values": {"lines_allowed_by_symmetry": 4, "strongest_line_cm-1": null, "strongest_line_percent_of_area": null, "strongest_line_efficiency_1e-9_per_cm_per_sr": null, "total_efficiency_1e-9_per_cm_per_sr": null, "lines": [{"frequency_cm-1": 161, "symmetry": "Eg", "kinetic_energy_and_motion": "Zr 99%"}, {"frequency_cm-1": 285, "symmetry": "A1g", "kinetic_energy_and_motion": "Zr 98%"}, {"frequency_cm-1": 508, "symmetry": "Eg", "kinetic_energy_and_motion": "C 99%"}, {"frequency_cm-1": 658, "symmetry": "A1g", "kinetic_energy_and_motion": "C 98%; stretches Zr–C and Hf–C"}], "optical_modes_by_where_symmetry_allows_them": {"Raman": "2A1g + 2Eg", "infrared": "3A2u + 3Eu"}}, "structure": {"cell": {"a": 3.315, "c": 8.122}, "sites": [["Hf", "1a", 0, 0, 0], ["Zr", "2d", "1/3", "2/3", 0.3321], ["C", "1b", 0, 0, 0.5], ["C", "2d", "1/3", "2/3", 0.8365]], "relaxed_in": "r²SCAN", "starting_structure": "a calculated one from the Open Quantum Materials Database"}, "ground_state": {"method": "r²SCAN", "program": "dft", "energy_above_hull_meV_per_atom": 3, "magnetic_order": "none"}, "notes_on_the_results": {"notes": ["In r²SCAN the crystal has no gap, so any laser would be in resonance.", "A separate calculation of its harmonic spectrum, by frozen waves, found no imaginary mode at its own wavevectors."]}, "run_times": {"this_property": ["r²SCAN DFPT Γ-point phonons with their ground state (6 atoms, 1,125 k-points): 2.8 min on 16 vCPUs (Intel Xeon)."]}}